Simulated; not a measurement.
{"formula": "YZrF7", "space_group": "P2_1", "property": "electronic permittivity and Born charges", "method": {"name": "HSE06 perturbation theory, with the ions held, on the structure from r²SCAN", "program": "dft", "known_error": "In our tests of HSE06 on 19 crystals without moments, the electronic permittivity was typically 2% from the measured one, and at worst 35% too low."}, "notes": ["The indices and the reflectance, at normal incidence, hold well below the gap and above the vibrations, and the polarisability is by Clausius and Mossotti's relation. A single permittivity is a mean over directions, and the single index and the reflectance follow from the mean electronic permittivity. The principal indices are listed lowest first, and the birefringence is their spread.", "Tensors have x along a and y in the plane of a and b, and a Born tensor is that of the atom at its site's listed position, with a row for each direction of the field. An element's sites are numbered in the structure's order.", "The structure's stability wasn't tested in HSE06.", "The remaining notes are on the crystal's structure and ground state.", "The gap of a halide in r²SCAN is typically 25 to 35% too narrow, by our tests."], "structure": {"cell": {"a": 6.038, "b": 5.767, "c": 8.218, "beta": 103.09}, "sites": [["Y", "2a", 0.1521, 0, 0.1869], ["Zr", "2a", 0.316, 0.9925, 0.7258], ["F", "2a", 0.0378, 0.2933, 0.0179], ["F", "2a", 0.0686, 0.2314, 0.7087], ["F", "2a", 0.1004, 0.721, 0.7095], ["F", "2a", 0.2657, -0.0017, 0.4759], ["F", "2a", 0.3626, 0.9909, 0.9755], ["F", "2a", 0.4375, 0.2535, 0.265], ["F", "2a", 0.4311, 0.7294, 0.2541]], "relaxed_in": "r²SCAN", "starting_structure": "a calculated one from the Materials Project"}, "values": {"electronic_permittivity": 2.14, "refractive_index": 1.46, "principal_refractive_indices": [1.458, 1.464, 1.469], "birefringence": 0.011, "reflectance_below_the_gap": 0.035, "electronic_polarisability_Å3_per_formula_unit": 9.17, "electronic_permittivity_tensor": [[2.13, 0, -0.01], [0, 2.14, 0], [-0.01, 0, 2.16]], "born_charges_e": [{"site": "Y", "mean": 3.97, "tensor": [[3.84, 0.04, 0.01], [0.05, 4.03, 0.05], [-0.04, -0.04, 4.02]]}, {"site": "Zr", "mean": 4.73, "tensor": [[4.74, 0, -0.1], [-0.04, 4.67, 0.01], [-0.05, -0.02, 4.76]]}, {"site": "F1", "mean": -1.2, "tensor": [[-0.86, 0.3, -0.24], [0.29, -1.39, 0.63], [-0.19, 0.59, -1.36]]}, {"site": "F2", "mean": -1.23, "tensor": [[-1.49, 0.84, 0.1], [0.87, -1.47, -0.07], [0.08, -0.07, -0.72]]}, {"site": "F3", "mean": -1.23, "tensor": [[-1.44, -0.85, 0.13], [-0.83, -1.53, 0.08], [0.11, 0.07, -0.72]]}, {"site": "F4", "mean": -1.3, "tensor": [[-0.67, -0.01, 0.07], [0, -0.65, 0.03], [0.05, 0.02, -2.57]]}, {"site": "F5", "mean": -1.18, "tensor": [[-0.88, 0.01, 0.38], [0, -0.66, -0.01], [0.38, 0, -2.0]]}, {"site": "F6", "mean": -1.28, "tensor": [[-1.64, -0.93, -0.18], [-0.93, -1.5, -0.16], [-0.17, -0.17, -0.71]]}, {"site": "F7", "mean": -1.27, "tensor": [[-1.6, 0.89, -0.18], [0.94, -1.51, 0.19], [-0.17, 0.18, -0.71]]}]}, "ground_state": {"method": "r²SCAN", "program": "dft", "energy_above_hull_meV_per_atom": 19, "magnetic_order": "none"}, "notes_on_the_results": {"notes": ["The remaining notes are on the crystal's structure and ground state.", "Another structure of this formula, one built by analogy in space group P2_1/c, lies 5 meV per atom below the crystal."]}, "run_times": {"this_property": ["HSE06 single point (18 atoms, 12 k-points): 15 s on 16 vCPUs (AMD EPYC).", "HSE06 DFPT permittivity and Born charges with their ground state (18 atoms, 12 k-points, further k-points of its own for the field's response): 57 s on 16 vCPUs (AMD EPYC).", "Together these used 19 vCPU-minutes."]}}